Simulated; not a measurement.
{"formula": "MgPd8Sn2", "space_group": "Immm", "property": "orbital make-up of the electronic states", "method": {"name": "r²SCAN, with Löwdin's projections of the states", "program": "our DFT code", "known_error": "In our tests on 61 crystals, our DFT code and VASP agreed within 0.05 eV on a centre and 1 point on a share nine times in ten, but another choice of orbitals often changes a share by 10 to 60% of itself, and typically moves a centre by 0.1 eV, or by 0.3 for an early metal's d and 0.7 for a metal's p."}, "notes": ["Our DFT code projects the states on free atoms' orbitals, made orthogonal by Löwdin's method, and our own script averages over energy, so counts and shares are approximate.", "A shell's centre is the mean energy of the middle 80% of its filled states, over all its element's atoms, and its marks are the means around their 10% and 90% points. Its count includes its share of the bonds, so a formally empty shell has one too.", "Energies are from the Fermi level, and states are counted down to −12 eV, or −17 for Sn 5s and Sn 5p. A shell may have gaps between its marks, so its centre is a mean and needn't be a level. Weight in a distant band can pull a mark far out, and the centre too.", "Densities of states are of both spins, and are converged to about 5%, except beside narrow peaks and in dips. Those at the Fermi level are averaged over about 0.1 eV, so beside a steep edge they take in its tail.", "The rest of the states lies in shells that aren't named, such as most elements' outer s, or in no orbital, as between the atoms. Most metals' empty p shells aren't projected on, so their neighbours' counts and shares take in part of that weight.", "These states are calculated without spin–orbit coupling, which would split Sn 5p."], "structure": {"cell": {"a": 4.144, "b": 7.244, "c": 12.082}, "sites": [["Mg", "2a", 0, 0, 0], ["Pd", "4h", 0, 0.2122, 0.5], ["Pd", "4j", 0.5, 0, 0.1504], ["Pd", "8l", 0, 0.2667, 0.1609], ["Sn", "4i", 0, 0, 0.318]], "relaxed_in": "r²SCAN", "starting_structure": "a calculated one from the Alexandria database"}, "values": {"filled_shells": {"Pd 4d": {"electrons_per_atom": 9.4, "centre_eV": -2.74, "lower_mark_eV": -4.5, "upper_mark_eV": -1.1}, "Sn 5s": {"electrons_per_atom": 1.3, "centre_eV": -8.08, "lower_mark_eV": -9.4, "upper_mark_eV": -2.0}, "Sn 5p": {"electrons_per_atom": 2.5, "centre_eV": -3.88, "lower_mark_eV": -5.6, "upper_mark_eV": -0.8}}, "states_at_the_fermi_level_per_eV_per_atom": 0.32, "mean_states_per_eV_per_atom_in_ranges_from_the_fermi_level": {"−1.5 to 0 eV": 0.99, "−0.3 to 0 eV": 0.34, "0 to 0.3 eV": 0.3, "0 to 1.5 eV": 0.31}, "shares_at_the_fermi_level_percent": {"Pd 4d": 50, "Sn 5p": 21, "Sn 5s": 5, "the rest": 23}, "states_at_the_fermi_level_per_eV_per_atom_of_its_element": {"Pd 4d": 0.22, "Sn 5s": 0.087, "Sn 5p": 0.38}}, "ground_state": {"method": "r²SCAN", "program": "our DFT code", "energy_above_hull_meV_per_atom": 38, "magnetic_order": "none"}, "notes_on_the_results": {"notes": ["Within 1.5 eV of the Fermi level the density of states, per eV and atom and averaged over about 0.1 eV, is highest (2.04) at −1.45 eV. Within 1.5 eV of the Fermi level it is lowest (0.25) at +0.65 eV."]}, "run_times": {"this_property": ["Our DFT code, r²SCAN single point with density of states (11 atoms, 9×9×9 k-mesh, 17×17×17 k-mesh for the density of states): 64 s on 16 vCPUs (AMD EPYC)."]}}